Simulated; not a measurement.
{"formula": "Ba2LaIn2Bi4", "space_group": "C2/m", "property": "plasma frequency and Fermi velocity", "method": {"name": "r²SCAN+rVV10", "program": "The DFT code and BoltzTraP2 26.3.1", "known_error": "In our tests on 28 metals, its plasma frequencies missed the measured ones by 13% in the median and were mostly too high, most of all in the magnets Fe and FeSn, at 1.7 and 2.6 times the measured."}, "notes": ["BoltzTraP2 interpolated the bands from 468 irreducible k-points. The sums over the Fermi surface are at 300 K, without spin–orbit coupling. The plasma frequency is Drude's, unscreened. All electrons are taken to have one mean free path λ, which isn't calculated. Correlations that make electrons heavier are left out."], "structure": {"cell": {"a": 17.197, "b": 4.845, "c": 8.374, "beta": 109.82}, "sites": [["Ba", "4i", 0.1277, 0, 0.5801], ["La", "2a", 0, 0, 0], ["In", "4i", 0.3297, 0, 0.0093], ["Bi", "4i", 0.2074, 0, 0.2165], ["Bi", "4i", 0.5047, 0, 0.7313]], "relaxed_in": "r²SCAN+rVV10", "starting_structure": "a calculated one from the Alexandria database"}, "values": {"plasma_frequency_eV": 2.26, "rms_fermi_velocity_1e5_m_per_s": 4.37, "resistivity_times_mean_free_path_1e-16_ohm_m2": 46.1, "lowest_plasma_frequency_eV": 1.35, "highest_plasma_frequency_eV": 2.83, "resistivity_times_mean_free_path_along_best_axis_1e-16_ohm_m2": 33.0, "resistivity_times_mean_free_path_along_worst_axis_1e-16_ohm_m2": 102}, "ground_state": {"method": "r²SCAN+rVV10", "program": "dft", "energy_above_hull_meV_per_atom": 43, "magnetic_order": "none"}, "notes_on_the_results": {"notes": ["The plasma frequency is 2.83 eV along b, 2.34 along a and 1.35 normal to the ab plane, with a root mean square of 2.26. On their own k-mesh, these sums have 0.37 states per eV and atom at the Fermi level.", "The resistivity times λ is 33.0 × 10⁻¹⁶ Ω m² along b, 40.0 along a and 102 normal to the ab plane, with a harmonic mean of 46.1."]}, "run_times": {"this_property": ["r²SCAN+rVV10 single point with band energies, 5 runs (9 atoms, 128 k-points): from 10 s (bands at 72 k-points) to 38 s (bands at 468 k-points) on 16 vCPUs (AMD EPYC), summing to 1.9 min.", "BoltzTraP2, band interpolation and Boltzmann transport, 3 runs (9 atoms, 4 bands): from 3 s (72 irreducible k-points) to 4 s (468 irreducible k-points) on 4 vCPUs (AMD EPYC), summing to 10 s.", "Together these used 31 vCPU-minutes."]}}